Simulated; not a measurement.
{"step": "AlCpI* → AlI* + (Cp)*", "abbreviations": {"Cp": "cyclopentadienyl, C5H5"}, "face": "η₂-CuAl(001)", "about": "Part of a network of reactions for the thermal atomic layer deposition of CuAl on itself. The slab was cut from the crystal at rev-vdW-DF2's lattice (a = 12.064, b = 4.085, c = 6.914 Å), and is 11.3 Å thick, with its lowest 70% of atoms held and Al and Cu outermost. That cell is monoclinic, with β = 124.9°. In rev-vdW-DF2 it had the lowest surface energy of 43 endings of 6 low-index faces that aren't polar, each in its smallest cell, at chemical potentials midway between those of the film's equilibria with its two neighbouring solids. In rev-vdW-DF2's tests of this slab with Cl, CO and an adatom, a finer k-mesh than the energies' moved an energy of adsorption by up to 0.02 eV (1.6%), a wider cell (where the site was the same) by 0.01 eV (1.1%), and more held layers by 0.05 eV (3.6%), where the percentages are of those energies' mean size. The film is taken to be this form of the crystal, though it may grow in another, or be amorphous.", "method": "Plane-wave PAW DFT in our DFT code. rev-vdW-DF2 made the structures and vibrations, from starts that learned potentials proposed, and r²SCAN+rVV10, optB88-vdW and RPBE are single points on those structures. optB88-vdW is close kin to rev-vdW-DF2, so their agreement shows little, and RPBE has no dispersion, so it binds large fragments too weakly. A star marks what is adsorbed. Each fragment is alone in its cell on a clean face, where a film that grows is crowded and rough. Energies are electronic, with no zero-point energy unless they say so. The slab is Al60Cu55, with its lowest 80 atoms held, in a cell of 1.23 nm² by 30 Å, with a dipole correction. Its k-mesh is 2×2 shifted for structures and 3×3 shifted for energies, which are extrapolated from a Gaussian smearing of 0.2 eV. Each energy had a search for lower electronic states. rev-vdW-DF2's also tested for a magnet, and the other methods have spin only where it found one. Wavenumbers are with the slab held still, so by the reduced mass the stretch of a bond to one of its atoms is too low, by up to about half where that atom is much the lighter. Reactants and products are each at their lowest found, and apart, from runs that aren't among those timed here. Atoms count as bonded within 1.22 times the sum of their covalent radii plus 0.1 Å, and hollows of different stacking aren't told apart.", "search": "The learned potential PET-MAD began 32 scans, and refined the lowest, which it also tried at 24 other places. Another learned potential climbed from 32 copies of the lowest tops. DFT tried 4 of the lowest paths, and a lower one may exist. Moves between sites and conformers are taken to be faster than the step. One calculator jumped between all these structures, which is the likely cause of any warning on its trajectory's energy.", "known_errors": ["Against 15 barriers of small molecules on Ru, Rh, Ir and NiAl, derived from measurements (three are those of functionals that match molecular beams, one of them RPBE), the mean absolute error was 0.41 eV (46% of the mean size) in rev-vdW-DF2, 0.50 (55%) in r²SCAN+rVV10, 0.35 (39%) in optB88-vdW and 0.16 (18%) in RPBE. On average rev-vdW-DF2 put the 7 from the gas 0.56 eV (77%) too low, the 5 splittings on the surface 0.29 eV (31%) too low and the 3 recombinations 0.28 eV (22%) too high. In rev-vdW-DF2, 29 differences between them of over 0.2 eV (0.87 on average) were 58% off, and 86% had the right sign. So rev-vdW-DF2 missed our pass mark (0.2 eV and 25%, with differences under 50% off and 85% right in sign). RPBE met it. Trends between faces are barely tested. No measured case had a halogen, a precursor or a large ligand, or was on Mo or a silicide.", "In all 26 whole reactions that were checked against tabulated enthalpies (of metal halides, carbonyls and RuO₄), all four methods put the way from the gaseous precursor to the film too far uphill, by a mean 1.6 to 1.9 eV a molecule (47% to 57% of the mean size). Their spread doesn't show this error, and how it's shared among the steps is unknown.", "A random 162 steps were searched again on PET-MAD alone, about three times as hard and from another seed. In rev-vdW-DF2 its top was over 0.1 eV lower (about 14% of a typical barrier) in 24, and that much higher in 11. Only 10 of the lower ones were converged saddles that lead to the products, and those were at most 0.5 eV lower.", "As a test of the program alone, VASP made r²SCAN+rVV10 single points on the same structures for 1099 steps of smaller fragments without spin. Its barriers differed from our DFT code's by a mean 0.004 eV (0.6% of their mean size), and by at most 0.03."], "outcome": "The top is a saddle that was converged on DFT's forces, with a negative curvature along its mode. DFT relaxations from its two sides gave the structures before and after it. Those could stop at 0.05 eV/Å, so either may be a shelf and no true minimum.", "top_above_the_reactants_eV": {"rev-vdW-DF2": 0.21, "r²SCAN+rVV10": 0.48, "optB88-vdW": 0.1, "RPBE": 0.67, "range": "0.57 eV, 156% of their mean size (0.38 eV without RPBE)"}, "rates": {"about": "By transition-state theory, at kT/h over the highest in free energy of the top and the two sides, with no tunnelling, diffusion or count of equivalent paths. Where two fragments meet, a constant is per site, and is to be multiplied by both coverages. The adsorbate's atoms vibrate harmonically on a rigid slab, with imaginary modes and those under 50 cm⁻¹ raised to that, which understates the entropy of what is loosely bound.", "°C": [200, 300, 400], "forward": {"rev-vdW-DF2_zero_point_change_to_the_top_eV": -0.08, "rev-vdW-DF2_prefactor_over_the_top_at_300_°C_per_s": "3.8e+10", "log10_rate_constant_per_s": {"rev-vdW-DF2": [9.2, 9.4, 9.6], "r²SCAN+rVV10": [6.3, 7.1, 7.6], "optB88-vdW": [10.4, 10.4, 10.4], "RPBE": [4.3, 5.4, 6.1], "range": [6.1, 5.0, 4.3], "range_without_RPBE": [4.1, 3.3, 2.8]}}, "backward": {"rev-vdW-DF2_zero_point_change_to_the_top_eV": -0.04, "rev-vdW-DF2_prefactor_over_the_top_at_300_°C_per_s": "1.1e+11", "log10_rate_constant_per_s": {"rev-vdW-DF2": [5.9, 6.8, 7.4], "r²SCAN+rVV10": [5.1, 6.1, 6.8], "optB88-vdW": [6.5, 7.3, 7.8], "RPBE": [4.4, 5.6, 6.3], "range": [2.1, 1.7, 1.5], "range_without_RPBE": [1.4, 1.2, 1.0]}}}, "in_rev-vdW-DF2": {"apart": {"AlCpI*": "Al to 1 Cu; I to 1 Al", "AlI*": "Al to 3 Al and 2 Cu; I to 1 Al", "(Cp)*": "C to 1 Al"}, "along_the_path": {"before": {"eV_against_the_top_on_the_structures_mesh": -0.04, "parting_Al1–C10_Å": 2.48, "bonded": "Al to 2 Al and 1 Cu; C to 1 Al (×3); I to 1 Al"}, "top": {"eV_against_the_top_on_the_structures_mesh": 0.0, "parting_Al1–C10_Å": 3.12, "bonded": "Al to 2 Al and 2 Cu; C to 1 Al (×3); I to 1 Al"}, "after": {"eV_against_the_top_on_the_structures_mesh": 0.0, "parting_Al1–C10_Å": 3.42, "bonded": "Al to 2 Al and 2 Cu; C to 1 Al (×3); I to 1 Al"}}, "at_the_top": {"bonds_to_the_slab_Å": {"Al1–Cu(s)": [2.46, 2.83], "Al1–Al(s)": [2.58, 2.6], "C2–Al(s)": [2.11], "C4–Al(s)": [2.04], "C6–Al(s)": [2.11], "I12–Al(s)": [2.91]}, "own_bonds_Å": {"C2–C4": 1.55, "C4–C6": 1.55, "C6–C8": 1.48, "C2–C10": 1.48, "C8–C10": 1.37, "Al1–I12": 2.66}, "bader_charge_e": "not given, as its basins were doubtful", "work_function_eV": {"clean": 4.09, "with_it": 4.15}, "d_band_centre_of_the_bonded_atoms_when_clean_eV": -3.59, "largest_move_of_a_slab_atom_Å": 0.51, "wavenumbers_cm-1": "22 27 54 114 120 150 202 204 226 314 316 317 543 566 666 727 765 831 839 879 888 963 982 988 1014 1071 1130 1200 1225 1313 1458 2817 2945 2946 3058 3079", "structure_Å": "Al1 0.00 0.00 1.56; C2 -3.00 -2.69 2.10; H3 -4.01 -2.66 2.54; C4 -2.43 -4.12 1.92; H5 -2.79 -4.73 2.77; C6 -0.90 -3.93 2.10; H7 -0.39 -4.80 2.54; C8 -0.79 -2.70 2.91; H9 0.11 -2.40 3.45; C10 -1.97 -2.00 2.91; H11 -2.15 -1.07 3.45; I12 1.21 1.97 2.88; Cu(s) 0.37 0.62 -1.18; Cu(s) -0.80 -1.36 -0.32; Al(s) -1.90 0.92 0.07; Al(s) 1.72 -1.23 0.06; Al(s) -3.27 -1.72 0.24; Al(s) -3.04 -5.16 0.27; Al(s) 0.08 -3.70 0.24; Al(s) 1.59 2.68 0.08"}}, "doubts": ["Some of these results are doubtful; see the notes after them."], "notes_on_the_results": {"doubts": ["On a rigid slab the saddle has no imaginary mode, so its lowest one is left out of the rates."]}, "run_times": ["a search for a fragment's poses with the learned potential PET-MAD (127 atoms): 1,186 s on 16 vCPUs (AMD EPYC).", "a search for a step's saddles with the learned potential PET-MAD (127 atoms): 2,719 s on 16 vCPUs (AMD EPYC).", "rev-vdW-DF2 search for a saddle and its ends in our DFT code, with the learned potential PET-MAD choosing the steps, 2 runs (127 atoms): 1,319 to 3,049 s each on 16 vCPUs (Intel Xeon).", "rev-vdW-DF2 relaxation of a slab in our DFT code (115 atoms): 109 s on 16 vCPUs (Intel Xeon).", "rev-vdW-DF2 single point on a slab in our DFT code, with a search for lower electronic states, 3 runs (115 to 127 atoms): 36 to 521 s each on 16 vCPUs (AMD EPYC).", "r²SCAN+rVV10 single point on a slab in our DFT code, with a search for lower electronic states, 2 runs (115 to 127 atoms): 228 to 483 s each on 16 vCPUs (AMD EPYC, Intel Xeon).", "optB88-vdW single point on a slab in our DFT code, with a search for lower electronic states, 2 runs (115 to 127 atoms): 135 to 197 s each on 16 vCPUs (Intel Xeon).", "RPBE single point on a slab in our DFT code, with a search for lower electronic states, 2 runs (115 to 127 atoms): 73 to 85 s each on 16 vCPUs (AMD EPYC).", "searches for saddles and their ends with a learned potential, and not DFT (127 atoms): 16 s on one shared H100.", "rev-vdW-DF2 force constants of an adsorbate by finite differences in our DFT code, 2 runs (127 atoms): 1,124 to 1,345 s each on 16 vCPUs (AMD EPYC, Intel Xeon)."]}